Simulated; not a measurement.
{"formula": "PbSeO3", "space_group": "P2_1/m", "property": "spin–orbit splittings at the band edges", "method": {"name": "r²SCAN with spin–orbit coupling", "program": "dft", "known_error": "In our tests on 11 semiconductors with no atom heavier than tellurium, r²SCAN's split-off energies were typically 5% under the measured ones (in Carrier and Wei, arXiv:cond-mat/0403409), while its gaps are usually too narrow, and its spin splittings have had only one test against measurement (Sakano et al., arXiv:1205.3005)."}, "notes": ["The bands, and so the gap, were made self-consistent with spin–orbit coupling, with no atom moved.", "The crystal has an inversion, which with time reversal keeps every level twofold, so no band's spins are split.", "Coordinates of k are in the reciprocal axes of the conventional cell.", "The remaining notes are on the crystal's structure and ground state.", "The gap in r²SCAN is typically 20 to 30% too narrow, by our tests.", "With spin–orbit coupling a gap in r²SCAN is usually too narrow, so it needn't be nearer the real one than the gap without."], "structure": {"cell": {"a": 4.568, "b": 5.537, "c": 6.593, "beta": 106.62}, "sites": [["Pb", "2e", 0.1304, 0.25, 0.3019], ["Se", "2e", 0.4096, 0.25, 0.8393], ["O", "2e", 0.7917, 0.25, 0.8798], ["O", "4f", 0.2941, 0.0148, 0.6657]], "relaxed_in": "r²SCAN", "starting_structure": "a measured one from the Crystallography Open Database"}, "values": {"r²SCAN_gap_without_the_coupling_eV": 3.45, "r²SCAN_gap_with_the_coupling_eV": 3.15, "valence_top_at": "zone-boundary point k = (0.5, 0, 0)", "conduction_bottom_at": "zone-boundary point k = (0.5, 0, 0)", "valence_spin_splitting_meV": 0, "valence_spin_splitting_coefficient_α_eV_Å": 0, "conduction_spin_splitting_meV": 0, "conduction_spin_splitting_coefficient_α_eV_Å": 0}, "measured": ["Measured: band gap 3.17 eV."], "ground_state": {"method": "r²SCAN", "program": "dft", "energy_above_hull_meV_per_atom": 0, "magnetic_order": "none"}, "notes_on_the_results": {"notes": ["Without the coupling, neither edge is a threefold level that lies clear of the other bands, so no split-off energy is given."]}, "run_times": {"this_property": ["r²SCAN+SOC single point with band energies (10 atoms, 60 k-points, with a search for the band edges over many further k-points): 10 s on 16 vCPUs (AMD EPYC)."]}}